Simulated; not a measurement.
{"material": "amorphous Sb₄₁Ge₂₅Te₃₄", "family": "selector and phase-change alloys", "design": {"base": "Sb", "second": "Ge", "second_percent": 25, "third": "Te", "third_percent": 34, "fourth": null, "fourth_percent": 0}, "nominal_atomic_percent": {"Ge": 25.0, "Sb": 41.0, "Te": 34.0}, "method": "One cell of this glass, which learned potentials quenched from the melt and DFT then relaxed. One cell's values scatter about the glass's. The melts were cooled under a load, which was chosen to bring six trial glasses near their measured densities. So fast a quench leaves more disorder than a real glass has, and the composition may really crystallise or unmix. VASP then calculated the cells in r²SCAN+rVV10 at one k-point, without spin. A cell counts as relaxed if no force is over 0.15 eV/Å. A learned potential proposes how the ions follow a strain or a field, and directions in which it slides are pinned. That can leave one cell's modulus a fifth too high. The moduli are Voigt's averages, an upper bound. Neighbours are counted within 0.4 Å of the sum of their covalent radii but not across four-membered rings, and their means are over the atoms. The mean bond length averages each kind of bond's median. The formation energy is from the elements' crystals and molecules, whose runs had their own cutoff and k-meshes, with no correction. The electrons' responses are plain r²SCAN's. The spectrum is of independent electrons on a finer mesh, with the empty bands raised by HSE06's shift. Tauc's line is fitted where α is 100,000 to 400,000 per cm. The index is at 1550 nm, from that spectrum alone. The index leaves out the defects' absorption, below the Tauc gap or under 0.25 eV in r²SCAN. A nearly gapless cell's index can be a fifth from the others'.", "check_against_measurements": {"summary": "Against measurements on chalcogenide films and glasses, this method's mean error, and its root-mean-square error in a change, were: density 3% low and 4% (32 cases, and 1 with no value); Young's modulus 14% low and 20% (32 cases); index 7% high and 11% (18 cases); dielectric constant κ 4% high and 24% (8 cases, and 2 with no value); Tauc gap 22% low and 29% (27 cases). Over amorphous materials of all sorts, they were 1% high and 2% for 50 bond lengths, and 1% high and 13% for 53 coordination numbers. Between like materials the Tauc gap did no better than predicting no change. There were too few cases to judge dielectric constant κ. No formation energy or thermal conductivity was compared.", "properties": {"density": {"bar": "met", "least_change_taken_as_resolved": "10%"}, "Young's modulus": {"bar": "missed, with an error in a change of 20%, against a bar of 13% and 44% for predicting no change", "least_change_taken_as_resolved": "22%"}, "refractive index": {"bar": "missed, with an error in a change of 11%, against a bar of 3.5% and 22% for predicting no change", "least_change_taken_as_resolved": "13%"}, "mean bond length": {"bar": "missed, with an error in a change of 2.7% among films, against a bar of 2% and 22% for predicting no change", "least_change_taken_as_resolved": "4%"}, "mean coordination number": {"bar": "missed, with an error in a change of 13% (15% among films), against a bar of 10% and 69% for predicting no change", "least_change_taken_as_resolved": "17%"}}, "failed": {"Tauc gap, between like materials": "an error in a change of 29%, against a bar of 9% and 24% for predicting no change"}}, "atoms_in_the_cell": {"Ge": 26, "Sb": 42, "Te": 35}, "density_g_per_cm3": 5.78, "youngs_modulus_gpa": 26.65, "mean_coordination": 3.068, "mean_bond_length_angstrom": 2.768, "formation_energy_ev_per_atom": 0.092, "refractive_index": 5.324, "bulk_modulus_gpa": 21.569, "shear_modulus_gpa": 10.297, "hse06_gap_between_levels_at_gamma_ev": 0.31, "failures": ["It gave no response to a field. Its gap in r²SCAN is under 0.25 eV, which is too narrow for a finite field."], "structure_from_the_learned_potential": {"cubic_cell_side_angstrom": 14.716, "positions_angstrom": {"Ge": [[3.76, 7.578, 13.615], [13.48, 2.522, 11.957], [0.922, 5.905, 10.181], [14.307, 12.172, 0.418], [9.841, 1.792, 10.515], [2.835, 6.829, 6.7], [6.367, 12.47, 2.44], [10.645, 8.29, 7.701], [4.345, 4.364, 9.676], [3.06, 6.451, 9.176], [11.0, 14.238, 13.444], [8.027, 4.932, 0.223], [0.368, 3.949, 8.832], [11.94, 6.507, 8.798], [11.642, 3.482, 10.444], [1.96, 14.482, 7.05], [6.332, 11.28, 9.468], [3.632, 0.58, 0.814], [11.991, 11.323, 14.712], [5.625, 12.729, 5.744], [2.595, 4.356, 1.19], [0.856, 2.266, 10.527], [4.508, 5.659, 0.315], [11.528, 3.607, 1.351], [0.252, 9.716, 3.227], [13.254, 0.632, 13.628]], "Sb": [[6.889, 10.496, 6.854], [8.811, 1.018, 12.867], [14.515, 8.695, 12.744], [1.225, 6.125, 12.86], [3.078, 0.294, 3.425], [14.685, 13.663, 2.603], [5.657, 7.547, 11.67], [14.04, 1.476, 1.351], [5.658, 1.776, 3.798], [12.078, 13.233, 3.788], [12.577, 4.0, 7.936], [4.304, 3.182, 7.279], [6.075, 1.606, 0.923], [13.993, 7.909, 9.708], [6.897, 4.803, 10.303], [4.671, 8.812, 3.309], [1.758, 2.191, 14.56], [1.063, 12.301, 5.766], [1.678, 4.138, 6.505], [10.137, 11.802, 9.323], [7.617, 8.794, 0.681], [10.51, 5.403, 4.778], [9.102, 7.766, 5.593], [1.485, 10.635, 8.078], [5.435, 5.439, 5.922], [3.726, 8.913, 9.831], [0.436, 5.912, 1.516], [5.886, 3.806, 13.716], [4.051, 13.361, 13.709], [13.272, 6.376, 5.2], [0.334, 8.18, 7.038], [13.072, 12.918, 6.528], [13.078, 0.873, 7.813], [3.172, 3.038, 11.764], [11.808, 1.36, 4.242], [12.484, 9.921, 6.593], [6.901, 13.371, 14.623], [4.639, 14.532, 7.551], [7.605, 3.986, 4.546], [5.809, 10.382, 11.987], [12.827, 8.031, 2.726], [9.114, 3.604, 6.972]], "Te": [[13.942, 4.227, 3.483], [9.494, 11.877, 6.567], [2.011, 10.124, 11.773], [13.482, 11.115, 9.193], [8.197, 10.903, 13.414], [3.936, 12.203, 3.606], [11.541, 8.826, 0.088], [3.967, 12.48, 9.356], [0.358, 13.53, 13.026], [10.722, 5.852, 10.985], [10.186, 0.954, 6.54], [13.633, 4.592, 13.645], [0.743, 14.53, 9.461], [6.104, 6.384, 2.319], [7.126, 6.507, 7.949], [7.484, 14.042, 4.281], [4.77, 0.637, 11.776], [4.857, 9.597, 0.343], [1.803, 7.51, 3.489], [9.698, 1.92, 2.519], [10.878, 9.595, 4.012], [1.08, 10.04, 0.665], [7.865, 13.308, 10.114], [9.234, 9.085, 9.735], [7.3, 10.237, 3.519], [3.987, 9.274, 6.352], [10.41, 13.146, 1.086], [11.556, 14.596, 10.034], [3.277, 3.579, 3.578], [0.636, 1.563, 5.675], [10.006, 3.505, 13.678], [11.595, 11.991, 12.245], [10.262, 6.002, 2.018], [8.267, 7.01, 13.291], [7.58, 2.175, 9.084]]}}, "structure_relaxed_by_dft": {"cubic_cell_side_angstrom": 14.88, "positions_angstrom": {"Ge": [[3.666, 7.646, 13.866], [13.637, 2.489, 12.094], [1.115, 6.007, 10.384], [14.249, 12.2, 0.506], [9.999, 1.87, 10.628], [3.063, 7.021, 7.219], [6.409, 12.565, 2.275], [10.884, 8.425, 7.931], [4.454, 4.283, 9.913], [3.401, 6.581, 9.693], [11.057, 14.465, 13.691], [8.149, 5.144, 0.022], [0.471, 4.056, 9.058], [12.243, 6.703, 9.098], [11.848, 3.565, 10.598], [1.915, 14.785, 7.081], [6.363, 11.373, 9.203], [3.728, 0.642, 0.904], [11.909, 11.387, 14.831], [5.654, 12.808, 5.563], [2.675, 4.328, 1.285], [0.885, 2.315, 10.741], [4.555, 5.629, 0.282], [11.444, 3.618, 1.422], [0.348, 9.741, 3.606], [13.342, 0.642, 13.805]], "Sb": [[6.967, 10.602, 6.624], [8.961, 1.225, 13.046], [14.407, 8.599, 12.825], [1.185, 6.175, 13.051], [3.142, 0.264, 3.524], [14.723, 13.864, 2.556], [5.417, 7.407, 11.736], [14.122, 1.566, 1.356], [5.752, 1.807, 3.911], [12.167, 13.368, 3.82], [12.847, 4.215, 8.148], [4.377, 3.212, 7.456], [6.258, 1.605, 1.025], [14.407, 8.054, 9.868], [7.07, 4.604, 10.436], [5.008, 8.846, 2.944], [1.754, 2.198, 14.806], [1.026, 12.615, 5.719], [1.792, 4.304, 6.745], [10.205, 11.946, 9.279], [8.191, 9.061, 0.258], [10.903, 5.455, 4.96], [9.453, 7.81, 5.74], [1.655, 10.849, 7.964], [5.608, 5.47, 6.123], [2.968, 9.277, 10.169], [0.606, 5.994, 1.644], [5.982, 3.724, 13.958], [3.909, 13.522, 13.96], [13.618, 6.417, 5.327], [0.543, 8.3, 7.139], [13.18, 13.082, 6.556], [13.237, 0.945, 7.874], [3.239, 3.012, 12.065], [11.77, 1.359, 4.111], [12.824, 10.082, 6.94], [6.798, 13.435, 14.597], [4.67, 14.747, 7.24], [7.688, 4.072, 4.592], [5.365, 10.282, 11.477], [13.08, 8.094, 2.996], [9.252, 3.73, 6.96]], "Te": [[14.201, 4.292, 3.508], [9.396, 12.191, 6.553], [1.695, 10.326, 12.422], [13.822, 11.164, 9.473], [8.088, 11.169, 13.244], [3.992, 12.245, 3.466], [11.25, 8.912, 0.21], [4.12, 12.817, 9.225], [0.218, 13.628, 13.291], [11.148, 5.977, 11.323], [10.309, 1.053, 6.495], [13.899, 4.464, 13.848], [0.734, 14.82, 9.559], [6.194, 6.35, 2.223], [7.402, 6.348, 8.185], [7.551, 14.114, 4.133], [4.435, 0.451, 11.788], [4.969, 9.675, 0.263], [2.046, 7.586, 3.557], [9.674, 1.662, 2.24], [11.126, 9.673, 4.274], [1.011, 10.209, 1.018], [7.899, 13.268, 10.212], [9.331, 9.251, 9.856], [7.625, 10.387, 3.104], [4.021, 9.431, 6.555], [10.403, 13.251, 1.079], [11.59, 14.768, 10.06], [3.301, 3.455, 3.67], [0.606, 1.774, 5.758], [10.241, 3.656, 13.791], [11.605, 12.232, 12.384], [10.114, 5.896, 2.242], [8.153, 7.089, 13.023], [7.754, 2.118, 9.143]]}}, "run_times": ["melt and quench on a learned NEP in LAMMPS, and an anneal on PET-MAD-S 1.6, 6 runs (97 to 103 atoms): 850 to 999 s each on 4 vCPUs (AMD EPYC).", "r²SCAN+rVV10 relaxation in VASP, 6 runs (97 to 103 atoms): 575 to 1,003 s each on 16 vCPUs (AMD EPYC, Intel Xeon).", "a step, with no result, 4 runs: 95 to 164 s each on 16 vCPUs (AMD EPYC, Intel Xeon).", "r²SCAN+rVV10 elastic constants in VASP, 6 runs (97 to 103 atoms): 810 to 1,834 s each on 16 vCPUs (AMD EPYC).", "HSE06 levels in VASP, 4 runs (97 to 103 atoms): 153 to 224 s each on 16 vCPUs (AMD EPYC).", "r²SCAN optical spectrum in VASP, 4 runs (97 to 103 atoms): 464 to 549 s each on 16 vCPUs (AMD EPYC, Intel Xeon)."]}